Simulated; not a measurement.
{"formula": "BaYAuTe3", "space_group": "P2_1/m", "property": "band gap", "method": {"name": "HSE06, without phonons or spin–orbit coupling, but for the values that name the coupling", "program": "dft", "known_error": "In our tests on 27 semiconductors to which it gave under 1 eV, HSE06 missed the measured gap by 0.2 eV on average."}, "notes": ["The change that spin–orbit coupling makes to the gap is from HSE06 made self-consistent with it.", "In our tests on 16 gaps under 4 eV, HSE06 with the coupling was 0.2 eV narrower than measured on average, and it can be 1 eV narrower in an ionic crystal.", "Coordinates of k are in the reciprocal axes of the conventional cell."], "caution": "The crystal's structure or ground state is in some doubt; see the notes after the results.", "values": {"band_gap_eV": 0.9, "gap_type": "indirect", "valence_top_at": "Γ", "conduction_bottom_at": "zone-boundary point k = (0, 0, 0.5)", "least_direct_gap_eV": 1.02, "least_direct_gap_at": "Γ", "band_gap_with_spin_orbit_eV": 0.77, "least_direct_gap_with_spin_orbit_eV": 0.89}, "structure": {"cell": {"a": 9.078, "b": 4.457, "c": 10.056, "beta": 105.08}, "sites": [["Ba", "2e", 0.1985, 0.25, 0.256], ["Y", "2e", 0.6796, 0.25, 0.1608], ["Au", "2e", 0.0822, 0.25, 0.5861], ["Te", "2e", 0.0979, 0.25, 0.8697], ["Te", "2e", 0.5565, 0.25, 0.8421], ["Te", "2e", 0.7472, 0.25, 0.4711]], "relaxed_in": "r²SCAN+rVV10", "starting_structure": "a calculated one from the Open Quantum Materials Database"}, "ground_state": {"method": "r²SCAN+rVV10", "program": "dft", "energy_above_hull_meV_per_atom": 18, "band_gap_eV": 0.54, "band_gap_with_spin_orbit_eV": 0.44, "magnetic_order": "none"}, "notes_on_the_results": {"notes": ["The remaining notes are on the crystal's structure and ground state.", "The crystal's relaxation moved far from the starting structure.", "The crystal lies 18 meV per atom above another structure of this formula, one from Alexandria in space group Cmcm."]}, "run_times": {"this_property": ["HSE06 single point with band energies (12 atoms, 48 k-points, bands at 3 k-points): 38 s on 32 vCPUs (Intel Xeon).", "HSE06 single point with band energies (12 atoms, 12 k-points, bands at 1 k-point): 26 s on 16 vCPUs (Intel Xeon).", "HSE06+SOC single point with band energies (12 atoms, 12 k-points, bands at 1 k-point): 1.9 min on 32 vCPUs (Intel Xeon).", "Together these used 88 vCPU-minutes."]}}